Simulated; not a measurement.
{"what": "the O 1s XPS line, atom by atom", "series": ["the O 1s line in this stack, by the atom's bonds and depth, with typical atoms of the commonest and the most unlike bondings", "the core lines of amorphous HfO₂ on amorphous SiO₂ and of stacks of the same bonding, by the share of Zr among Hf and Zr", "the O 1s line of a film, from that of the amorphous Hf₀.₅Zr₀.₅O₂ beside it, by the film", "the O 1s line of O in each bonding at an interface, from that of the amorphous Hf₀.₅Zr₀.₅O₂ there, by the stack"], "stack": "amorphous Hf₀.₅Zr₀.₅O₂ on amorphous SiO₂", "model": "The clean cell has 225 atoms and is 11.0 × 11.0 Å in the plane. It repeats 12 Å of amorphous Hf₀.₅Zr₀.₅O₂ and 12 Å of amorphous SiO₂, with no vacuum. The periodic stack has 12 Å of amorphous Hf₀.₅Zr₀.₅O₂ and 12 Å of amorphous SiO₂, with two abrupt interfaces and no hydrogen. Both glasses were melted and quenched together, with walls to keep their cations from mixing, on the learned potential NEP89, and then annealed on the learned potential PET-MAD, while a restraint kept the layers from polarising along the normal. This one was chosen from 12 that r²SCAN relaxed, by their energies, gaps, built-in fields and odd coordinations. It was made with Hf, of which Zr then replaced half. r²SCAN aged it by keeping whichever of 483 local disturbances lowered it, and relaxed its atoms and its period at a fixed area. It is one model of many possible local structures.", "method": "XPS binding energies by ΔSCF in VASP 6.6.1, with plane waves to 420 eV and PAW potentials, in the screened hybrid HSE06, the meta-GGA r²SCAN and the GGA PBEsol, each self-consistent. A binding energy is the total energy with one core electron taken from one atom, less the ground state's, with the atoms held. The valence electrons relax about the hole. The hole is spherical and has no spin, and the other core electrons are frozen, so there are no multiplets, spin–orbit splittings, satellites or widths. The structures were relaxed beforehand in our DFT code's HSE06. The runs have the one k-point (¼, ¼, ¼). The electron leaves the cell, and the hole's periodic images are removed by this study's own solution of Komsa and Pasquarello's model, with the layers' calculated optical permittivities. That leaves a lone hole at its nearest interface, with the thick layer on each side going on for ever, and with any layer of under 8.5 Å between them as it is. No layer has free carriers. The PAW files are Hf_sv_GW, O, Si_GW and Zr_sv. VASP's warning from BRMIX comes once, as a charged cell's run starts from neutral atoms' densities, and is harmless there. Where mixing didn't settle, a run went on by direct minimisation, and any error from FEXCP is that first try's.", "known_errors": "Against measurements, this study's HSE06 values (r²SCAN's at metals) were off on average by 0.32 eV (28.4%) in 55 shifts of atoms at interfaces or defects (with the right sign in 50 of the 51 of 0.3 eV or more), 0.33 eV (12.1%) in 16 shifts between layers (with the right sign in 16 of the 16 of 0.3 eV or more) and 0.42 eV (42% of a typical shift of 1 eV) in 38 lines counted from another element's or from a metal's Fermi level. Our marks are 25% with nine right signs in ten for each of the first two groups, and 0.5 eV for the third. By those, the first misses. Without GeO₂'s values, whose miss led us to change Ge's PAW file, the first group was 0.29 eV (26.6%) off, and the first misses. 49 more measured values have no calculated one. A measured peak's assignment to a bonding is itself often inferred, and some were measured on another shell, as Ga's and Ge's 3d. Of the shifts in the first two groups, O's 12 were 0.50 eV (32.1%) off. As a test of the frozen core, HSE06's shifts between gas molecules were set against all-electron ΔSCF in PySCF: O 1s was, on average over 15 shifts, 0.02 eV (1%) off. In r²SCAN, a cell of twice the area moved six shifts in three clean stacks by up to 0.04 eV (4% of a shift of 1 eV), and a 4 × 4 mesh of k-points by up to 0.01. A shift between two layers includes this model's interface dipole. Its error can only be judged from the band offsets, which have the functional's own error too.", "conventions": "A shift is positive where the binding energy is higher, and counts from a layer's mean line in the clean stack: O 1s from that of the amorphous Hf₀.₅Zr₀.₅O₂. A mean line is that of the layer's regular inner atoms, with their mean initial state and the mean screening of up to three of them. A shift's initial-state part is that of the core's Kohn–Sham level in the ground state, and its final-state part is the rest, which comes from how the hole is screened. Each binding energy is calculated as a difference from the same line in a gas, and put on an absolute scale by the measured O 1s at 539.9 eV in H₂O (as given in Huang, J. Chem. Theory Comput., 20, 7990, 2024). A shift uses no measured value. The valence edge of amorphous Hf₀.₅Zr₀.₅O₂ is its bulk's, at the layer's middle in the clean stack, in each functional's own bands, and a crystal's includes spin–orbit coupling. Its distance from this cell's last filled level is our DFT code's, with r²SCAN's for PBEsol. A measurement from the Fermi level is higher by that level's height over the edge. An IAO charge is an atom's charge in our DFT code's intrinsic atomic orbitals, in HSE06, without the hole. Atoms keep their numbers in the clean stack. A depth counts from the plane that divides two layers, which an interface's own atoms can lie on either side of. Interface 1 is amorphous Hf₀.₅Zr₀.₅O₂ under amorphous SiO₂. Interface 2 is amorphous Hf₀.₅Zr₀.₅O₂ over amorphous SiO₂.", "mean_lines": [{"line": "O 1s", "layer": "amorphous Hf₀.₅Zr₀.₅O₂", "inner_atoms": 40, "of_which_a_hole_counts_in_the_mean": 3, "shift_eV": "the zero", "O 1s binding energy from the valence edge of amorphous Hf₀.₅Zr₀.₅O₂, eV": {"HSE06": 527.39, "r²SCAN": 528.1, "PBEsol": 528.52}, "standard_deviation_of_their_initial_state_shifts_in_PBEsol_eV": 0.25, "slope_of_the_layer's_initial_state_shifts_along_z_in_PBEsol_eV_per_nm": -0.23, "part of the line that is screening by the other layers, in the continuum model, eV": 0.05}, {"line": "O 1s", "layer": "amorphous SiO₂", "inner_atoms": 34, "of_which_a_hole_counts_in_the_mean": 3, "shift_eV": {"HSE06": 1.87, "r²SCAN": 1.94, "PBEsol": 1.84}, "O 1s binding energy from the valence edge of amorphous Hf₀.₅Zr₀.₅O₂, eV": {"HSE06": 529.26, "r²SCAN": 530.05, "PBEsol": 530.36}, "standard_deviation_of_their_initial_state_shifts_in_PBEsol_eV": 0.18, "slope_of_the_layer's_initial_state_shifts_along_z_in_PBEsol_eV_per_nm": -0.12, "part of the line that is screening by the other layers, in the continuum model, eV": -0.1}], "atoms_with_a_hole": [{"atom": "O189", "place": "5.6 Å into the amorphous Hf₀.₅Zr₀.₅O₂ from interface 1", "bonds_angstrom": {"Zr37": 2.026, "Zr33": 2.111, "Zr7": 2.118}, "bond_angles_degrees": [96, 104, 140], "iao_charge": -0.76, "O 1s shift, eV": {"HSE06": -0.41, "r²SCAN": -0.39, "PBEsol": -0.37}, "parts_of_PBEsol's_shift_eV": {"initial_state": -0.32, "final_state": -0.05}}, {"atom": "O119", "place": "4.4 Å into the amorphous Hf₀.₅Zr₀.₅O₂ from interface 1", "bonds_angstrom": {"Hf34": 2.005, "Hf18": 2.033, "Hf6": 2.189}, "bond_angles_degrees": [96, 108, 117], "iao_charge": -0.73, "O 1s shift, eV": {"HSE06": -0.41, "r²SCAN": -0.37, "PBEsol": -0.35}, "parts_of_PBEsol's_shift_eV": {"initial_state": -0.45, "final_state": 0.1}}, {"atom": "O47", "place": "1.6 Å into the amorphous Hf₀.₅Zr₀.₅O₂ from interface 1", "bonds_angstrom": {"Zr23": 2.039, "Zr1": 2.079, "Zr19": 2.115}, "bond_angles_degrees": [106, 123, 130], "iao_charge": -0.78, "O 1s shift, eV": {"HSE06": 0.49, "r²SCAN": 0.49, "PBEsol": 0.43}, "parts_of_PBEsol's_shift_eV": {"initial_state": 0.28, "final_state": 0.15}}, {"atom": "O177", "place": "1.4 Å into the amorphous Hf₀.₅Zr₀.₅O₂ from interface 1", "bonds_angstrom": {"Hf10": 2.048, "Hf36": 2.051, "Zr25": 2.154}, "bond_angles_degrees": [106, 118, 121], "iao_charge": -0.78, "O 1s shift, eV": {"HSE06": 0.32, "r²SCAN": 0.32, "PBEsol": 0.27}, "parts_of_PBEsol's_shift_eV": {"initial_state": 0.07, "final_state": 0.2}}, {"atom": "O161", "place": "0.1 Å into the amorphous Hf₀.₅Zr₀.₅O₂ from interface 1", "bonds_angstrom": {"Si126": 1.61, "Zr23": 1.946}, "bond_angles_degrees": [159], "iao_charge": -0.85, "O 1s shift, eV": {"HSE06": 0.07, "r²SCAN": 0.14, "PBEsol": 0.08}, "parts_of_PBEsol's_shift_eV": {"initial_state": -0.61, "final_state": 0.69}}, {"atom": "O162", "place": "0.1 Å into the amorphous SiO₂ from interface 1", "bonds_angstrom": {"Si154": 1.652, "Hf24": 2.07, "Hf36": 2.271}, "bond_angles_degrees": [89, 133, 139], "iao_charge": -0.85, "O 1s shift, eV": {"HSE06": 1.03, "r²SCAN": 1.06, "PBEsol": 0.98}, "parts_of_PBEsol's_shift_eV": {"initial_state": 0.2, "final_state": 0.78}}, {"atom": "O174", "place": "6.0 Å into the amorphous SiO₂ from interface 1", "bonds_angstrom": {"Si137": 1.626, "Si152": 1.635}, "bond_angles_degrees": [129], "iao_charge": -0.93, "O 1s shift, eV": {"HSE06": 1.8, "r²SCAN": 1.87, "PBEsol": 1.74}, "parts_of_PBEsol's_shift_eV": {"initial_state": 0.08, "final_state": 1.66}}, {"atom": "O66", "place": "6.0 Å into the amorphous SiO₂ from interface 1", "bonds_angstrom": {"Si123": 1.571, "Si142": 1.575}, "bond_angles_degrees": [172], "iao_charge": -0.93, "O 1s shift, eV": {"HSE06": 1.73, "r²SCAN": 1.82, "PBEsol": 1.71}, "parts_of_PBEsol's_shift_eV": {"initial_state": -0.27, "final_state": 1.98}}, {"atom": "O167", "place": "5.9 Å into the amorphous SiO₂ from interface 2", "bonds_angstrom": {"Si144": 1.626, "Si137": 1.629}, "bond_angles_degrees": [130], "iao_charge": -0.91, "O 1s shift, eV": {"HSE06": 2.0, "r²SCAN": 2.07, "PBEsol": 1.95}, "parts_of_PBEsol's_shift_eV": {"initial_state": 0.22, "final_state": 1.73}}, {"atom": "O62", "place": "1.4 Å into the amorphous SiO₂ from interface 2", "bonds_angstrom": {"Si132": 1.699, "Si150": 1.708, "Zr21": 2.358}, "bond_angles_degrees": [90, 121, 126], "iao_charge": -0.89, "O 1s shift, eV": {"HSE06": 2.32, "r²SCAN": 2.33, "PBEsol": 2.18}, "parts_of_PBEsol's_shift_eV": {"initial_state": 1.12, "final_state": 1.06}}, {"atom": "O74", "place": "0.1 Å into the amorphous Hf₀.₅Zr₀.₅O₂ from interface 2", "bonds_angstrom": {"Si145": 1.629, "Si149": 1.634}, "bond_angles_degrees": [130], "iao_charge": -0.94, "O 1s shift, eV": {"HSE06": 1.6, "r²SCAN": 1.65, "PBEsol": 1.5}, "parts_of_PBEsol's_shift_eV": {"initial_state": 0.13, "final_state": 1.37}}, {"atom": "O216", "place": "0.5 Å into the amorphous Hf₀.₅Zr₀.₅O₂ from interface 2", "bonds_angstrom": {"Si150": 1.586, "Hf28": 2.043}, "bond_angles_degrees": [127], "iao_charge": -0.9, "O 1s shift, eV": {"HSE06": 0.35, "r²SCAN": 0.39, "PBEsol": 0.3}, "parts_of_PBEsol's_shift_eV": {"initial_state": -0.48, "final_state": 0.78}}, {"atom": "O223", "place": "0.6 Å into the amorphous Hf₀.₅Zr₀.₅O₂ from interface 2", "bonds_angstrom": {"Si146": 1.674, "Zr27": 2.181, "Zr31": 2.183}, "bond_angles_degrees": [103, 119, 138], "iao_charge": -0.87, "O 1s shift, eV": {"HSE06": 1.35, "r²SCAN": 1.35, "PBEsol": 1.24}, "parts_of_PBEsol's_shift_eV": {"initial_state": 0.62, "final_state": 0.62}}, {"atom": "O54", "place": "0.9 Å into the amorphous Hf₀.₅Zr₀.₅O₂ from interface 2", "bonds_angstrom": {"Si145": 1.651, "Zr5": 2.245, "Hf32": 2.354}, "bond_angles_degrees": [99, 119, 134], "iao_charge": -0.9, "O 1s shift, eV": {"HSE06": 0.91, "r²SCAN": 0.92, "PBEsol": 0.84}, "parts_of_PBEsol's_shift_eV": {"initial_state": 0.27, "final_state": 0.57}}, {"atom": "O84", "place": "5.6 Å into the amorphous Hf₀.₅Zr₀.₅O₂ from interface 2", "bonds_angstrom": {"Zr11": 2.053, "Hf18": 2.174, "Hf30": 2.296, "Zr39": 2.366}, "iao_charge": -0.79, "O 1s shift, eV": {"HSE06": -0.04, "r²SCAN": -0.04, "PBEsol": -0.01}, "parts_of_PBEsol's_shift_eV": {"initial_state": 0.02, "final_state": -0.03}}, {"atom": "O108", "place": "5.7 Å into the amorphous Hf₀.₅Zr₀.₅O₂ from interface 2", "bonds_angstrom": {"Zr35": 1.968, "Hf2": 2.107, "Zr7": 2.129}, "bond_angles_degrees": [101, 112, 127], "iao_charge": -0.75, "O 1s shift, eV": {"HSE06": 0.36, "r²SCAN": 0.36, "PBEsol": 0.32}, "parts_of_PBEsol's_shift_eV": {"initial_state": 0.24, "final_state": 0.08}}], "agreement_of_the_functionals_on_those_shifts": {"margin": 0.1, "all methods": {"on_each_atom's_sign": {"agree": 14, "disagree": 0, "too_close_to_tell": 2}, "on_each_pair's_order": {"agree": 113, "disagree": 0, "too_close_to_tell": 7}}, "r²SCAN against HSE06": {"on_each_atom's_sign": {"agree": 14, "disagree": 0, "too_close_to_tell": 2}, "on_each_pair's_order": {"agree": 114, "disagree": 0, "too_close_to_tell": 6}, "mean_difference": 0.0312, "mean_absolute_difference_as_percent_of_the_mean_size": 3.3, "mean_absolute_difference_in_changes_between_atoms_as_percent_of_their_mean_size": 3.4}, "PBEsol against HSE06": {"on_each_atom's_sign": {"agree": 14, "disagree": 0, "too_close_to_tell": 2}, "on_each_pair's_order": {"agree": 114, "disagree": 0, "too_close_to_tell": 6}, "mean_difference": -0.0413, "mean_absolute_difference_as_percent_of_the_mean_size": 6.2, "mean_absolute_difference_in_changes_between_atoms_as_percent_of_their_mean_size": 6.0}}, "PBEsol's initial-state shifts of all the O atoms, with no hole": [{"layer": "amorphous Hf₀.₅Zr₀.₅O₂", "bonded_to": "two Hf", "atoms": 1, "mean_eV": -0.19}, {"layer": "amorphous Hf₀.₅Zr₀.₅O₂", "bonded_to": "three Hf", "atoms": 6, "mean_eV": -0.11, "range_eV": [-0.45, 0.09]}, {"layer": "amorphous Hf₀.₅Zr₀.₅O₂", "bonded_to": "four Hf", "atoms": 1, "mean_eV": -0.07}, {"layer": "amorphous Hf₀.₅Zr₀.₅O₂", "bonded_to": "three Hf and one Zr", "atoms": 3, "mean_eV": 0.2, "range_eV": [0.0, 0.37]}, {"layer": "amorphous Hf₀.₅Zr₀.₅O₂", "bonded_to": "two Hf and one Zr", "atoms": 17, "mean_eV": -0.09, "range_eV": [-0.41, 0.42]}, {"layer": "amorphous Hf₀.₅Zr₀.₅O₂", "bonded_to": "two Hf and two Zr", "atoms": 9, "mean_eV": 0.29, "range_eV": [0.01, 0.51]}, {"layer": "amorphous Hf₀.₅Zr₀.₅O₂", "bonded_to": "one Hf and one Zr", "atoms": 1, "mean_eV": -0.57}, {"layer": "amorphous Hf₀.₅Zr₀.₅O₂", "bonded_to": "two Zr and one Hf", "atoms": 15, "mean_eV": 0.07, "range_eV": [-0.17, 0.28]}, {"layer": "amorphous Hf₀.₅Zr₀.₅O₂", "bonded_to": "three Zr and one Hf", "atoms": 6, "mean_eV": 0.13, "range_eV": [-0.18, 0.33]}, {"layer": "amorphous Hf₀.₅Zr₀.₅O₂", "bonded_to": "three Zr", "atoms": 8, "mean_eV": -0.13, "range_eV": [-0.32, 0.28]}, {"layer": "amorphous Hf₀.₅Zr₀.₅O₂", "bonded_to": "four Zr", "atoms": 1, "mean_eV": 0.05}, {"layer": "amorphous SiO₂", "bonded_to": "two Hf and one Si", "atoms": 3, "mean_eV": 0.12, "range_eV": [0.06, 0.2]}, {"layer": "amorphous SiO₂", "bonded_to": "one Hf and one Si", "atoms": 9, "mean_eV": -0.47, "range_eV": [-0.72, -0.12]}, {"layer": "amorphous SiO₂", "bonded_to": "one Hf, one Si and one Zr", "atoms": 5, "mean_eV": 0.22, "range_eV": [0.08, 0.38]}, {"layer": "amorphous SiO₂", "bonded_to": "two Si", "atoms": 56, "mean_eV": 0.08, "range_eV": [-0.29, 0.55]}, {"layer": "amorphous SiO₂", "bonded_to": "two Si and one Zr", "atoms": 2, "mean_eV": 0.98, "range_eV": [0.84, 1.12]}, {"layer": "amorphous SiO₂", "bonded_to": "one Si and one Zr", "atoms": 4, "mean_eV": -0.36, "range_eV": [-0.61, 0.07]}, {"layer": "amorphous SiO₂", "bonded_to": "two Zr and one Si", "atoms": 3, "mean_eV": 0.33, "range_eV": [0.04, 0.62]}], "median minutes for one hole on 32 CPUs, with each functional starting from the last one's orbitals": {"PBEsol": 4.8, "r²SCAN": 4.9, "HSE06": 26.2}, "run_times": ["single points of the ground state in VASP, in PBEsol, then r²SCAN, then HSE06 (225 atoms): 3,422 s on 32 vCPUs (AMD EPYC).", "single points with a core hole in VASP, in PBEsol, then r²SCAN, then HSE06, 16 runs (225 atoms): 1,783 to 2,955 s each on 32 vCPUs (AMD EPYC, Intel Xeon)."]}